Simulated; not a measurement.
{"formula": "BiInTa2O8", "space_group": "P-1", "property": "effective masses", "method": {"name": "r²SCAN without spin–orbit coupling or phonons, as the bare bands' conductivity masses, averaged over each edge's carriers at 300 K", "program": "The DFT code and BoltzTraP2 26.3.1"}, "notes": ["A carrier's mass is the harmonic mean over directions.", "The distance to the next band is the least at one k-point, among the states within 0.1 eV of the edge.", "Spin–orbit coupling on its heavy atoms can change the masses markedly.", "Coordinates of k are in the reciprocal axes of the conventional cell.", "The remaining notes are on the crystal's structure and ground state.", "With spin–orbit coupling a gap in r²SCAN is usually too narrow, so it needn't be nearer the real one than the gap without."], "caution": "Some of these results are doubtful; see the notes after them.", "values": {"electron_mass_mₑ": 2.2, "electron_masses_by_direction_mₑ": {"at 8° from [1−1−1]": 1.2, "at 14° from [101]": 3.3, "at 21° from [11−1]": 3.6}, "electron_density_of_states_mass_mₑ": 5.9, "effective_density_of_conduction_states_at_300_K_per_cm3": 3.6e+20, "conduction_bottom_at": "zone-boundary point k = (0, 0.5, −0.5)", "distance_to_the_next_conduction_band_eV": 0.05, "hole_mass_mₑ": 6.1, "hole_masses_by_direction_mₑ": {"at 15° from [1−11]": 4.1, "at 19° from [10−1]": 5.1, "at 25° from [111]": 20}, "hole_density_of_states_mass_mₑ": 10, "effective_density_of_valence_states_at_300_K_per_cm3": 7.9e+20, "valence_top_at": "near k = (−0.34, 0.01, 0.09)", "distance_to_the_next_valence_band_eV": 0.06}, "structure": {"cell": {"a": 5.368, "b": 7.6, "c": 7.643, "alpha": 100.68, "beta": 91.41, "gamma": 91.85}, "sites": [["Bi", "2i", 0.2477, 0.12, 0.3693], ["In", "2i", 0.2186, 0.1818, 0.8665], ["Ta", "2i", 0.2519, 0.6791, 0.8255], ["Ta", "2i", 0.2788, 0.654, 0.3196], ["O", "2i", 0.0241, 0.8347, 0.3746], ["O", "2i", 0.0694, 0.4429, 0.2918], ["O", "2i", 0.0891, 0.906, 0.8213], ["O", "2i", 0.1317, 0.6782, 0.0596], ["O", "2i", 0.3647, 0.6714, 0.5643], ["O", "2i", 0.4114, 0.4376, 0.8009], ["O", "2i", 0.4313, 0.199, 0.1037], ["O", "2i", 0.4912, 0.8877, 0.3154]], "relaxed_in": "r²SCAN", "starting_structure": "a calculated one from the Alexandria database"}, "ground_state": {"method": "r²SCAN", "program": "dft", "energy_above_hull_meV_per_atom": 29, "magnetic_order": "none"}, "notes_on_the_results": {"notes": ["HSE06 puts the valence top at zone-boundary point k = (0, 0.5, −0.5), so the holes' masses may differ from these.", "The remaining notes are on the crystal's structure and ground state.", "Without spin–orbit coupling, a wide gap in r²SCAN of an oxide of Bi is typically within about 10% of the measured edge of absorption."], "on_the_method": {"known_error": "We have no test on bands as narrow as its holes', whose masses depend strongly on the functional, and whose real carriers often hop as small polarons."}}, "run_times": {"this_property": ["r²SCAN single point with band energies, 5 runs (24 atoms, 36 k-points): from 18 s (bands at 100 k-points) to 37 s (bands at 320 k-points) on 16 vCPUs (AMD EPYC), summing to 2.3 min.", "r²SCAN single point with band energies (24 atoms, 36 k-points, bands at 1 k-point): 20 s on 4 vCPUs (AMD EPYC).", "BoltzTraP2, band interpolation and Boltzmann transport (24 atoms, 5 bands, 639 irreducible k-points): 8 s on 4 vCPUs (Intel Xeon).", "Together these used 39 vCPU-minutes."]}}